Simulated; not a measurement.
{"formula": "La9B3C6Br5", "space_group": "Pmmn", "property": "electric field gradients and quadrupole couplings", "method": {"name": "r²SCAN", "program": "dft", "known_error": "In our tests on 74 crystals, 83 quadrupole couplings of various elements lay typically 10% from the measured ones, and within 25% four times in five, though small ones can be far off."}, "notes": ["The gradients are for atoms at rest. Vzz is the tensor's principal value of largest size. A coupling is the size of eQVzz/h, for the isotope's tabulated quadrupole moment Q (Stone, IAEA, INDC(NDS)-0833, 2021). A site's number counts its element's sites in the structure's order."], "caution": "Some of these results are doubtful; see the notes after them.", "structure": {"origin_choice": 2, "cell": {"a": 3.893, "b": 33.267, "c": 7.961}, "sites": [["La", "2a", 0.25, 0.25, 0.0515], ["La", "4e", 0.25, 0.1946, 0.4542], ["La", "4e", 0.25, 0.5093, 0.695], ["La", "4e", 0.25, 0.5957, 0.4132], ["La", "4e", 0.25, 0.6337, 0.847], ["B", "2b", 0.25, 0.75, 0.7244], ["B", "4e", 0.25, 0.0801, 0.3667], ["C", "4e", 0.25, 0.0434, 0.4726], ["C", "4e", 0.25, 0.1246, 0.3671], ["C", "4e", 0.25, 0.7068, 0.7692], ["Br", "2b", 0.25, 0.75, 0.2824], ["Br", "4e", 0.25, 0.1518, 0.8277], ["Br", "4e", 0.25, 0.5481, 0.074]], "relaxed_in": "r²SCAN", "starting_structure": "a calculated one from the Materials Project"}, "values": {"sites": {"La1": {"Vzz_1e21_V_per_m2": -7.55, "asymmetry": 0.44, "isotope": "139La", "quadrupole_coupling_size_MHz": 37.6, "highest_NQR_line_MHz": 7.9}, "La2": {"Vzz_1e21_V_per_m2": -5.48, "asymmetry": 0.1, "isotope": "139La", "quadrupole_coupling_size_MHz": 27.3, "highest_NQR_line_MHz": 5.84}, "La3": {"Vzz_1e21_V_per_m2": -4.17, "asymmetry": 0.35, "isotope": "139La", "quadrupole_coupling_size_MHz": 20.8, "highest_NQR_line_MHz": 4.39}, "La4": {"Vzz_1e21_V_per_m2": 4.46, "asymmetry": 0.05, "isotope": "139La", "quadrupole_coupling_size_MHz": 22.2, "highest_NQR_line_MHz": 4.75}, "La5": {"Vzz_1e21_V_per_m2": -3.81, "asymmetry": 0.0, "isotope": "139La", "quadrupole_coupling_size_MHz": 19.0, "highest_NQR_line_MHz": 4.07}, "B1": {"Vzz_1e21_V_per_m2": -2.4, "asymmetry": 0.09, "isotope": "11B", "quadrupole_coupling_size_MHz": 2.36, "highest_NQR_line_MHz": 1.18}, "B2": {"Vzz_1e21_V_per_m2": -2.3, "asymmetry": 0.04, "isotope": "11B", "quadrupole_coupling_size_MHz": 2.26, "highest_NQR_line_MHz": 1.13}, "C1": {"Vzz_1e21_V_per_m2": -2.14, "asymmetry": 0.37}, "C2": {"Vzz_1e21_V_per_m2": -2.19, "asymmetry": 0.37}, "C3": {"Vzz_1e21_V_per_m2": -2.35, "asymmetry": 0.28}, "Br1": {"Vzz_1e21_V_per_m2": -5.88, "asymmetry": 0.81, "Vzz_axis": "along b", "isotope": "79Br", "quadrupole_coupling_size_MHz": 43.9, "highest_NQR_line_MHz": 24.3}, "Br2": {"Vzz_1e21_V_per_m2": 5.8, "asymmetry": 0.12, "Vzz_axis": "at 38° to its shortest bond (to La)", "isotope": "79Br", "quadrupole_coupling_size_MHz": 43.3, "highest_NQR_line_MHz": 21.7}, "Br3": {"Vzz_1e21_V_per_m2": -6.9, "asymmetry": 0.6, "Vzz_axis": "along a", "isotope": "79Br", "quadrupole_coupling_size_MHz": 51.5, "highest_NQR_line_MHz": 27.3}}}, "ground_state": {"method": "r²SCAN", "program": "dft", "energy_above_hull_meV_per_atom": 0, "magnetic_order": "none"}, "notes_on_the_results": {"notes": ["By Löwdin's projections, Br1's p orbital along the axis of Vzz holds 1.84 electrons, and the two across it 1.78 each on average; Br2's p orbital along the axis of Vzz holds 1.75 electrons, and the two across it 1.82 each on average; Br3's p orbital along the axis of Vzz holds 1.85 electrons, and the two across it 1.77 each on average. These counts move charge from anions to cations, so they compare only between sites with like neighbours, and to about 0.03 electron. In our tests an imbalance of under 0.2 electron followed the gradient poorly.", "At La1, La2, La3, La4, La5, B1, B2, C1, C2 and C3, a coarser mesh of k-points may change the gradient by up to a quarter, or by 0.04 × 10²¹ V/m² where it is small.", "Where the asymmetry is near 1, Vzz's sign and axis say little."]}, "run_times": {"this_property": ["r²SCAN single point with electric field gradients, 2 runs (46 atoms): 48 s (54 k-points) and 57 s (100 k-points) on 16 vCPUs (AMD EPYC).", "r²SCAN single point (46 atoms, 90 k-points): 95 s on 16 vCPUs (AMD EPYC).", "Together these used 53 vCPU-minutes."]}}